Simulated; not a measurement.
{"formula": "AuNbS3", "space_group": "P2_1/m", "property": "one free layer's structure and bands, and the energy to peel it off the crystal", "method": {"name": "r²SCAN+rVV10, with HSE06 for the gap that is marked so", "program": "dft", "known_error": "In our tests its exfoliation energies lay within the wide scatter of measurements for three crystals and 35% under the one measurement for a fourth, the gaps of 11 monolayers were on average a fifth narrower than tunnelling spectra give on a substrate (which itself narrows them), and the ionisation energies of three dichalcogenides were within 0.15 eV of the usual values on a substrate, so that with the narrow gaps their affinities came out 0.4 to 0.6 eV too large, while wide-gap BN's ionisation energy was 1.5 eV too small. Those tests were all without HSE06."}, "notes": ["X lies along the layer's a, and Y along its b.", "The layer's other figures leave out spin–orbit coupling.", "The shortest contact between the crystal's layers is S–S.", "The layer was relaxed with about 14 Å of vacuum between its images, keeping its symmetry, and wasn't tested for distortions or unstable vibrations. Its cell is converged to about 0.3% by its stress, with any steps made between relaxations in fixed cells.", "The space group and the ground state are the bulk crystal's, as are the sizes of the errors in the later notes, though their warnings about the method hold for the layer too."], "caution": "Some of these results are doubtful; see the notes after them.", "structure": {"free_layer": {"layer_group_in_its_standard_setting": "p2_1/m11", "cell": {"a": 3.287, "b": 7.4, "gamma": 90.0}, "columns": ["element", "x", "y", "height_Å"], "atoms": [["Au", 0.25, 0.0733, -2.516], ["Au", 0.75, 0.9267, 2.516], ["Nb", 0.75, 0.5919, -1.741], ["Nb", 0.25, 0.4081, 1.741], ["S", 0.25, 0.7728, -3.044], ["S", 0.25, 0.3805, -2.751], ["S", 0.75, 0.3247, -0.018], ["S", 0.25, 0.6753, 0.018], ["S", 0.75, 0.6195, 2.751], ["S", 0.75, 0.2272, 3.044]], "relaxed_in": "r²SCAN+rVV10"}, "bulk_crystal": {"cell": {"a": 7.474, "b": 3.288, "c": 9.065, "beta": 108.32}, "sites": [["Au", "2e", 0.0108, 0.25, 0.2969], ["Nb", "2e", 0.5323, 0.25, 0.8032], ["S", "2e", 0.3279, 0.25, 0.3338], ["S", "2e", 0.3235, 0.25, 0.9881], ["S", "2e", 0.7182, 0.25, 0.3275]], "relaxed_in": "r²SCAN+rVV10", "starting_structure": "a calculated one from the Alexandria database"}}, "values": {"exfoliation_energy_meV_per_Å2": 25.7, "exfoliation_energy_meV_per_atom": 63, "exfoliation_energy_from_a_better_stacking_meV_per_Å2": 26.0, "layer_band_gap_eV": 0.37, "layer_gap_is_direct": false, "layer_least_direct_gap_eV": 0.55, "layer_valence_top_at": "Y", "layer_conduction_bottom_at": "a point 0.1 of the way from Γ to Y", "layer_band_gap_hse06_eV": 0.77, "layer_band_gap_with_spin_orbit_eV": 0.36, "layer_ionisation_energy_eV": 5.76, "layer_electron_affinity_eV": 5.39, "layer_magnetic_order": "none", "layer_thickness_between_outermost_nuclei_Å": 6.09, "layer_strain_when_freed_percent": {"least": -1.0, "greatest": 0.0}, "layer_spacing_in_the_crystal_Å": 8.61, "shortest_contact_between_layers_Å": 3.59}, "ground_state": {"method": "r²SCAN+rVV10", "program": "dft", "energy_above_hull_meV_per_atom": 83, "magnetic_order": "none"}, "notes_on_the_results": {"notes": ["By an estimate from runs of rigid layers, the crystal would gain 0.2 meV/Å² by sliding its layers to another stacking.", "Where the edges lie is less sure than the gap, since other valleys may come close.", "In HSE06, by the DFT code, at the same positions and without spin–orbit coupling, the layer's gap is 0.77 eV, indirect by 0.17 eV. The crystal's gap in HSE06 is 0.53 eV.", "In the DFT code's r²SCAN+rVV10, the layer's gap is 0.36 eV with spin–orbit coupling and 0.37 eV without.", "The remaining notes are on the crystal's structure and ground state.", "In r²SCAN+rVV10, a gap as narrow as this crystal's is often half the real one, or less."]}, "run_times": {"this_property": ["r²SCAN+rVV10 single point, 6 runs (10 atoms, 250 k-points): 5 to 11 s each on 16 vCPUs, summing to 51 s.", "r²SCAN+rVV10 single point, 3 runs (10 atoms, cell with vacuum): from 9 s to 12 s (both of those: 50 k-points) on 4 vCPUs (AMD EPYC), summing to 30 s.", "r²SCAN+rVV10 relaxation in a fixed cell, 4 runs (10 atoms, 50 k-points, cell with vacuum): from 9 s to 13 s (both of those: 7 steps) on 16 vCPUs (AMD EPYC), summing to 42 s.", "r²SCAN+rVV10 single point with band energies, 6 runs (10 atoms, 50 k-points, cell with vacuum): from 4 s (bands at 20 k-points) to 11 s (bands at 78 k-points) on 16 vCPUs (AMD EPYC), summing to 51 s.", "HSE06 single point with band energies (10 atoms, 32 k-points, bands at 7 k-points, cell with vacuum): 18 s on 32 vCPUs (Intel Xeon).", "HSE06 single point with band energies, 3 runs (10 atoms, 70 k-points): from 17 s (bands at 6 k-points) to 27 s (bands at 9 k-points) on 16 vCPUs (AMD EPYC), summing to 64 s.", "HSE06 single point (10 atoms, 32 k-points, cell with vacuum): 10 s on 32 vCPUs (AMD EPYC).", "HSE06 single point (10 atoms, 70 k-points): 16 s on 16 vCPUs (AMD EPYC).", "r²SCAN+rVV10+SOC single point with band energies (10 atoms, 24 k-points, bands at 15 k-points, cell with vacuum): 8 s on 16 vCPUs (AMD EPYC).", "Together these used 79 vCPU-minutes."]}}